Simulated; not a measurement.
{"formula": "PtSi3P2", "space_group": "P1", "property": "point defect", "of": {"defect": "N on P's site", "site": ["P", "1a", 0.9427, 0.5554, 0.6046]}, "method": {"name": "r²SCAN supercell at one k-point, searched from several starting structures in PBEsol, corrected for its size, and set against HSE06's band edges", "program": "VASP 6.6.1, with our DFT code for the band edges and the permittivity, and pydefect 0.10.1 for the correction"}, "notes": ["N₂ is taken as no richer than at 1000 K and 1 bar, and all else is at 0 K.", "An electron that might trap itself beside it wasn't sought. Only the nearest neighbours are listed, so longer bonds may be left out."], "caution": "Some of these results are doubtful; see the notes after them.", "structure": {"cell": {"a": 4.868, "b": 5.502, "c": 8.104, "alpha": 91.51, "beta": 93.48, "gamma": 108.03}, "sites": [["Pt", "1a", 0, 0, 0], ["Pt", "1a", 0.1471, 0.283, 0.442], ["Si", "1a", 0.2045, 0.7375, 0.8379], ["Si", "1a", 0.3245, 0.0389, 0.2457], ["Si", "1a", 0.5012, 0.3092, 0.6743], ["Si", "1a", 0.7083, 0.6155, 0.1107], ["Si", "1a", 0.8134, 0.2471, 0.1961], ["Si", "1a", 0.8156, 0.8932, 0.5152], ["P", "1a", 0.339, 0.403, 0.9203], ["P", "1a", 0.4431, 0.682, 0.3273], ["P", "1a", 0.6423, 0.9778, 0.7593], ["P", "1a", 0.9427, 0.5554, 0.6046]], "relaxed_in": "r²SCAN", "starting_structure": "a calculated one from the Materials Project"}, "values": {"host_band_gap_eV": 1.02, "stable_charges": [0], "transition_levels": [], "formation_energy_with_fermi_level_at_valence_band_top_eV": {"0": 1.55}, "formation_energy_with_fermi_level_in_mid_gap_eV": 1.55, "growth_for_these_energies": {"favours_the_defect": "most", "chemical_potentials_from_elements_at_0_K_eV": {"N": -2.25, "P": -0.69}, "in_equilibrium_with": ["elemental Si", "solid Si₃N₄ from the Materials Project", "solid PtSi from the Materials Project"]}}, "ground_state": {"method": "r²SCAN", "program": "our DFT code", "energy_above_hull_meV_per_atom": 0, "magnetic_order": "none"}, "notes_on_the_results": {"notes": ["Charges from +2 to −2 were calculated, in a supercell of 48 atoms whose images lie 9.7 Å apart. There, at one mean-value k-point, away from Γ, VASP relaxed 19 defect structures with PBEsol, and then, with r²SCAN, the best at each charge that the defect held. A relaxation stops, often at its first step in the second functional, once it is predicted to gain under 4 meV more in the first or 8 meV in the second, and that gain is counted. One that runs out of steps may have up to 50 meV left. The size correction (after Kumagai and Oba) uses a static permittivity of 17.3 to 18.7 by axis. Of three sites it is on the one that is lowest at a charge of 0, by 0.09 and 0.91 eV in PBEsol. Its other charges were started only there, and on another site its levels may differ. Of the four sites that P has, only three were calculated.", "Aligned by the mean electrostatic potential, HSE06's valence-band top lies 0.24 eV below r²SCAN's, and its conduction-band bottom 0.07 eV above r²SCAN's, whose gap is 0.72 eV with the supercell's settings. These values leave out spin–orbit coupling, which narrows the ground state's gap by 0.02 eV. Unless it is said below, a deep level stays put while those edges move, so its depth changes by that edge's shift.", "The defect is neutral at every Fermi level, with no level in the gap.", "At a charge of 0, it has 3 Si at 1.82 Å, where P had 3 Si at 2.24 to 2.27 Å and 1 Pt at 2.44 Å (of which 1 Pt is now 3.03 Å away), and lies 0.5 Å off the site.", "With the Fermi level at the valence-band top, the formation energy is 3.83 eV at a charge of +2 and 4.12 eV at +1. By these runs those charges are never stable, and in a larger cell the defect may not keep them.", "The remaining notes are on the crystal's structure and ground state.", "At its size, the gap in r²SCAN is typically 20 to 40% too narrow, by our tests, and can be under half the real one."], "on_the_method": {"known_error": "This sort of defect wasn't checked systematically, but donors' levels deeper than 0.1 eV were 0.4 eV from measured ones on average, and anion vacancies' 0.6 eV; formation energies were 0.5 eV off for Schottky and Frenkel pairs, nearly all in halides, and a like calculation of neutral oxygen vacancies was 0.8 eV off."}}, "run_times": {"this_property": ["Our DFT code, r²SCAN single point (12 atoms, 48 k-points): 16 s on 4 vCPUs (AMD EPYC).", "Our DFT code, HSE06 single point with band energies (12 atoms, 80 k-points, bands at 7 k-points): 3.8 min on 16 vCPUs (AMD EPYC).", "Our DFT code, r²SCAN single point with band energies (12 atoms, 96 k-points, bands at 4 k-points): 19 s on 4 vCPUs (AMD EPYC).", "Our DFT code, r²SCAN DFPT Γ-point phonons, permittivity and Born charges with their ground state (12 atoms, 120 k-points, further k-points of its own for the field's response): 2.0 min on 16 vCPUs (AMD EPYC).", "pydefect, finite-size charge corrections, 16 runs: 2 s each on 4 vCPUs (AMD EPYC), summing to 32 s.", "Its runs, timed or not, include those on the perfect crystal, and any on an element, but not those behind its hull of competing phases."]}}